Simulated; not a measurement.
{"formula": "LiMoO2", "space_group": "R-3m", "property": "lattice thermal conductivity", "of": {"temperature_K": 600}, "method": {"name": "the phonons' Boltzmann equation with three-phonon, four-phonon and isotope scattering but none by spins, and wave-like tunnelling between branches, on forces from r²SCAN+U", "program": "The DFT code, phono3py 4.13 and FourPhonon 1.3, with our own scripts for the force constants", "known_error": "In our test of r²SCAN near 300 K on 7 crystals with such strongly damped phonons, it was typically a factor of 1.4 from the measured value, and mostly too low. None of those was a metal or a magnet, or held hydrogen."}, "notes": ["The crystal is taken as perfectly ordered, and any mixing of its elements on one kind of site, as in a solid solution, would usually lower the conductivity, and greatly if their masses differ widely.", "The conductivity is a mean over directions, for the perfect lattice as it is at 0 K, whether or not that survives to this temperature.", "The force constants were fitted to the forces in 40 randomly displaced supercells, with Born charges found by perturbation theory with PBEsol+U, on the crystal as relaxed in that, with a U of 4.38 eV on Mo.", "The strongest bonds set the cubic forces' share, which says little of a loosely held atom.", "The carriers' medians are weighted by the heat that each mode carries, and that of the free path needn't be the product of the other two. These medians follow whichever modes still carry the heat, so more scattering can raise them.", "Branches are counted from the lowest at each wavevector.", "The phonons' mesh has 3,249 wavevectors, and a listed mode's share of the heat is that of all its equivalent wavevectors together. The modes nearest Γ also stand for the longer waves that the mesh misses, so their shares, and those of the lowest frequencies, depend on the mesh. The four-phonon rates are sampled at random, so the lifetime and share of a mode that is scattered mostly that way can be far off.", "Tunnelling between branches is in the conductivity, and is left out of the shares of the heat and of the medians.", "The heat capacity and the diffusivity too are the vibrations' alone.", "Wavevectors q are in the reciprocal axes of the conventional cell.", "The remaining notes are on the crystal's structure and ground state.", "The gap in r²SCAN+U may be too narrow, but a U on Mo or W can also open a gap in a crystal that is really a metal.", "r²SCAN+U can choose the wrong magnetic order, or give one to a crystal that really has none."], "caution": "Some of these results are doubtful; see the notes after them.", "values": {"conductivity_W_per_m_K": 3.4, "conductivity_by_axis_W_per_m_K": {"a": 4.0, "b": 4.0, "c": 2.4}, "isotopically_pure_conductivity_W_per_m_K": 3.4, "conductivity_in_100_nm_grains_W_per_m_K": 3.1, "conductivity_by_axis_within_one_100_nm_grain_W_per_m_K": {"a": 3.7, "b": 3.7, "c": 2.0}, "frequency_below_which_heat_is_carried_in_100_nm_grains_cm-1": {"50%": 132, "90%": 475}, "percent_of_heat_by_the_lowest_three_branches_in_100_nm_grains": 74, "lattice_thermal_diffusivity_mm2_per_s": 0.9, "isochoric_heat_capacity_MJ_per_m3_K": 3.82, "heat_carriers": {"median_free_path_nm": 2.7, "median_speed_km_per_s": 3.4, "median_lifetime_ps": 0.79, "percent_of_heat_capacity_that_carries_half_the_heat": 3.9}, "frequency_below_which_heat_is_carried_cm-1": {"50%": 123, "90%": 467}, "percent_of_heat_by_frequency_cm-1": {"0 to 100": 41, "100 to 200": 37, "200 to 300": 6, "300 to 400": 1, "400 to 500": 8, "500 to 600": 7}, "percent_of_heat_by_branch": {"1": 22, "2": 32, "3": 23, "4": 5, "5": 2, "6": 1, "7 to 12": 15}, "modes_that_carry_the_most_heat": [{"branch": 2, "at": "q = (1/19, 0, 0)", "equivalent_wavevectors": 6, "frequency_cm-1": 28, "speed_km_per_s": 4.1, "lifetime_ps": 16, "percent_of_heat": 2.9}, {"branch": 3, "at": "q = (1/19, 0, 0)", "equivalent_wavevectors": 6, "frequency_cm-1": 44, "speed_km_per_s": 6.7, "lifetime_ps": 5.8, "percent_of_heat": 2.8}, {"branch": 2, "at": "q = (1/19, 0, 1/3)", "equivalent_wavevectors": 6, "frequency_cm-1": 41, "speed_km_per_s": 4.0, "lifetime_ps": 16, "percent_of_heat": 2.8}, {"branch": 2, "at": "q = (0, 1/19, 1/3)", "equivalent_wavevectors": 6, "frequency_cm-1": 27, "speed_km_per_s": 3.4, "lifetime_ps": 18, "percent_of_heat": 2.3}, {"branch": 3, "at": "q = (0, 0, 1/3)", "equivalent_wavevectors": 2, "frequency_cm-1": 42, "speed_km_per_s": 5.5, "lifetime_ps": 15, "percent_of_heat": 2.2}, {"branch": 1, "at": "q = (1/19, 0, 1/3)", "equivalent_wavevectors": 6, "frequency_cm-1": 29, "speed_km_per_s": 3.3, "lifetime_ps": 17, "percent_of_heat": 2.0}, {"branch": 1, "at": "q = (1/19, 1/19, 1/3)", "equivalent_wavevectors": 12, "frequency_cm-1": 36, "speed_km_per_s": 3.6, "lifetime_ps": 4.6, "percent_of_heat": 1.0}, {"branch": 3, "at": "q = (0, 1/19, 1/3)", "equivalent_wavevectors": 6, "frequency_cm-1": 61, "speed_km_per_s": 5.8, "lifetime_ps": 2.6, "percent_of_heat": 0.9}], "heat_capacity_weighted_anharmonic_linewidth_percent_of_frequency": 7.9, "cubic_forces_at_classical_thermal_displacements_percent_of_harmonic": 25, "four_phonon_percent_of_heat_carrying_phonons_scattering": 16, "tunnelling_percent_of_conductivity": 13}, "structure": {"cell": {"a": 3.057, "c": 15.054}, "sites": [["Li", "3a", 0, 0, 0], ["Mo", "3b", 0, 0, 0.5], ["O", "6c", 0, 0, 0.2474]], "relaxed_in": "r²SCAN+U (U = 2.7 eV on Mo)", "starting_structure": "a calculated one from the Materials Project"}, "ground_state": {"method": "r²SCAN+U", "program": "dft", "energy_above_hull_meV_per_atom": 0, "magnetic_order": "antiferromagnetic"}, "notes_on_the_results": {"notes": ["The forces are those of the antiferromagnetic state that was calculated, at 0 K. Its spins or orbitals then have less symmetry than the crystal, so the fit averages the force constants over their domains, and misses the harmonic forces by 12.7%. Heat that the spins carry is left out, and so is their scattering of phonons. That scattering would lower the lattice's part, above all where the spins are disordered. In our test at 300 K, MnF₂, MnO and MnTe, and NiO and Fe₂O₃ with a U, came out at 0.7 to 1.4 times their measured conductivities, but Cr₂O₃ at 3.4 times.", "The conductivity would be 19% higher without four-phonon scattering, and 4% lower in the relaxation-time approximation.", "Our own correction for the longest sound waves, which phono3py's mesh samples poorly, gives 6% of the conductivity.", "The grains' walls are taken to scatter every phonon. The conductivity in grains includes 0.46 W/(m K) of tunnelling, which was calculated again with the walls' scattering added to the modes' widths. The values by axis within one grain include tunnelling.", "Tunnelling isn't calculated again for the mean values without four-phonon scattering and with one isotope of each element, but is held at 0.46 W/(m K).", "By the fitted force constants, the lowest optical mode at Γ is 149 cm⁻¹, moving the atoms mostly perpendicular to c, with 95% of its kinetic energy on Li; and the lowest mode of the waves that double the cell, at q = (0, 0, 3/2), is 60 cm⁻¹, moving the atoms mostly perpendicular to c, with 77% of its kinetic energy on Mo and 23% on O. A mode can be low because its atoms are heavy, so these shares needn't show which atom is held most loosely.", "At 600 K its phonons are strongly damped. Heat then also shifts their frequencies, which is left out, and can change the value by a third or more.", "A separate calculation of its harmonic spectrum, by frozen waves, found no imaginary mode at its own wavevectors.", "The remaining notes are on the crystal's structure and ground state.", "The lowest calculated mixture of competing phases rests on the fitted energy of Mo, with which that metal's compounds are usually off by 0.1 eV for each of its atoms, and seldom by over 0.3. Alloys and other metal-rich compounds of Mo are left out in r²SCAN+U, and one of them might lower the mixture.", "In its magnetic order, a distortion strains the crystal by up to 1.1% and shifts atoms by up to 0.08 Å, which is averaged out in the structure that is given.", "A U works against bonds between atoms of Mo or W, and favours moments in their place. In this crystal, atoms of Mo or W have moments, and their polyhedra share edges or faces. Not all such neighbours really bond. But if these do, their moments, their couplings and the gap may be false, and a form with shorter bonds may be more stable. An oxide may also seem much more stable than it is: of 36 with such moments, the U lowered the energy above the hull in 28, and by over 100 meV per atom in 11."]}, "run_times": {"this_property": ["Drawing of randomly displaced supercells: 1 s on 4 vCPUs (AMD EPYC).", "r²SCAN+U single point, 44 runs (spin-polarised): from 11 s (64 atoms, 4 k-points) to 38 s (80 atoms, 12 k-points) on 16 vCPUs (AMD EPYC), summing to 14 min.", "PBEsol+U single point (16 atoms, 60 k-points, spin-polarised): 11 s on 4 vCPUs (Intel Xeon).", "PBEsol+U single point (16 atoms, 216 k-points, spin-polarised): 13 s on 16 vCPUs (AMD EPYC).", "PBEsol+U relaxation (16 atoms, 60 k-points, spin-polarised, 8 steps): 12 s on 16 vCPUs (AMD EPYC).", "PBEsol+U single point with band energies, 3 runs (16 atoms, 216 k-points, spin-polarised): from 11 s (bands at 22 k-points) to 14 s (bands at 108 k-points) on 16 vCPUs (AMD EPYC), summing to 37 s.", "PBEsol+U DFPT permittivity and Born charges with their ground state (16 atoms, 60 k-points, further k-points of its own for the field's response, spin-polarised): 25 s on 16 vCPUs (AMD EPYC).", "phono3py and FourPhonon, phonon Boltzmann transport with three-phonon scattering and randomly sampled four-phonon processes, after a fit of force constants to given forces (4 atoms, 3,249 three-phonon q-points): 4.7 min on 16 vCPUs (AMD EPYC).", "Together these used 5.5 vCPU-hours."]}}